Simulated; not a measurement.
{"formula": "LaNi6Ga4", "space_group": "P-6m2", "property": "electric field gradients and quadrupole couplings", "method": {"name": "r²SCAN", "program": "our DFT code", "known_error": "In our tests on 74 crystals, 83 quadrupole couplings of various elements lay typically 10% from the measured ones, and within 25% four times in five, though small ones can be far off."}, "notes": ["The gradients are for atoms at rest. Vzz is the tensor's principal value of largest size. A coupling is the size of eQVzz/h, for the isotope's tabulated quadrupole moment Q (Stone, IAEA, INDC(NDS)-0833, 2021). A site's number counts its element's sites in the structure's order."], "caution": "Some of these results are doubtful; see the notes after them.", "structure": {"cell": {"a": 6.812, "c": 3.846}, "sites": [["La", "1a", 0, 0, 0], ["Ni", "3j", 0.5351, 0.4649, 0], ["Ni", "3k", 0.2091, 0.7909, 0.5], ["Ga", "1c", "1/3", "2/3", 0], ["Ga", "3k", 0.7979, 0.2021, 0.5]], "relaxed_in": "r²SCAN", "starting_structure": "a calculated one from the Alexandria database"}, "values": {"sites": {"La": {"Vzz_1e21_V_per_m2": -3.36, "asymmetry": 0.0, "isotope": "139La", "quadrupole_coupling_size_MHz": 16.7, "highest_NQR_line_MHz": 3.59}, "Ni1": {"Vzz_1e21_V_per_m2": 0.29, "asymmetry": 0.15, "isotope": "61Ni", "quadrupole_coupling_size_MHz": 1.15, "highest_NQR_line_MHz": 0.577}, "Ni2": {"Vzz_1e21_V_per_m2": 2.52, "asymmetry": 0.52, "isotope": "61Ni", "quadrupole_coupling_size_MHz": 9.86, "highest_NQR_line_MHz": 5.15}, "Ga1": {"Vzz_1e21_V_per_m2": -2.58, "asymmetry": 0.0, "Vzz_axis": "along c", "isotope": "69Ga", "quadrupole_coupling_size_MHz": 10.7, "highest_NQR_line_MHz": 5.34}, "Ga2": {"Vzz_1e21_V_per_m2": 4.26, "asymmetry": 0.37, "Vzz_axis": "at right angles to c", "isotope": "69Ga", "quadrupole_coupling_size_MHz": 17.6, "highest_NQR_line_MHz": 9.0}}}, "ground_state": {"method": "r²SCAN", "program": "our DFT code", "energy_above_hull_meV_per_atom": 48, "magnetic_order": "none"}, "notes_on_the_results": {"notes": ["By Löwdin's projections, Ga1's p orbital along the axis of Vzz holds 0.92 electrons, and the two across it 0.88 each on average; Ga2's p orbital along the axis of Vzz holds 0.75 electrons, and the two across it 0.86 each on average. These counts move charge from anions to cations, so they compare only between sites with like neighbours, and to about 0.03 electron. In our tests an imbalance of under 0.2 electron followed the gradient poorly.", "The gradient at Ni1 and Ni2 is less sure than the known error says. In our repeats of gradients over 0.3 × 10²¹ V/m² that passed our other checks, our DFT code's and VASP's sizes differed by over a quarter at 17 of 48 sites of Ni and 12 of 44 of Ir, against 4% of all others.", "At La, Ni1 and Ni2, a coarser mesh of k-points may change the gradient by up to a quarter, or by 0.04 × 10²¹ V/m² where it is small."]}, "run_times": {"this_property": ["Our DFT code, r²SCAN single point with electric field gradients (11 atoms, 1,700 k-points): 25 s on 16 vCPUs (AMD EPYC).", "Our DFT code, r²SCAN single point with electric field gradients (11 atoms, 832 k-points): 48 s on 4 vCPUs (AMD EPYC).", "Our DFT code, r²SCAN single point (11 atoms, 832 k-points): 58 s on 4 vCPUs (AMD EPYC).", "Together these used 14 vCPU-minutes."]}}